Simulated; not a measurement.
{"formula": "Sn3TeSe8", "space_group": "R-3m", "property": "point defect", "of": {"defect": "Se on Sn's site"}, "method": {"name": "HSE06 supercell at one k-point, with the atoms held where r²SCAN+rVV10 left them after a search in PBEsol, and corrected for its size", "program": "VASP 6.6.1, with our DFT code for the band gap and the permittivities, and pydefect 0.10.1 for the correction", "known_error": "This sort of defect wasn't checked systematically, but donors' levels deeper than 0.1 eV were 0.3 eV from measured ones on average, and anion vacancies' 0.5 eV; those tests had no host whose gap r²SCAN closes."}, "notes": ["Only the nearest neighbours are listed, so longer bonds may be left out."], "caution": "Some of these results are doubtful; see the notes after them.", "structure": {"cell": {"a": 7.705, "c": 18.905}, "sites": [["Sn", "9d", 0.5, 0, 0.5], ["Te", "3b", 0, 0, 0.5], ["Se", "6c", 0, 0, 0.2492], ["Se", "18h", 0.1618, 0.8382, 0.0815]], "relaxed_in": "r²SCAN+rVV10", "starting_structure": "a calculated one from the Alexandria database"}, "values": {"host_band_gap_eV": 0.3, "stable_charges": [0], "further_charges_may_be_stable": true, "transition_levels": []}, "ground_state": {"method": "r²SCAN+rVV10", "program": "our DFT code", "energy_above_hull_meV_per_atom": 14, "magnetic_order": "none"}, "notes_on_the_results": {"notes": ["Charges from +2 to 0 were calculated, in a supercell of 48 atoms whose images lie 10.9 Å apart. There, at one mean-value k-point, away from Γ, VASP relaxed eleven defect structures with PBEsol, and then, with r²SCAN+rVV10, the best at each charge that the defect held. A relaxation stops, often at its first step in the second functional, once it is predicted to gain under 4 meV more in the first or 8 meV in the second, and that gain is counted. One that runs out of steps may have up to 50 meV left. The size correction (after Kumagai and Oba) uses a static permittivity of 7 to 35 by axis, from our DFT code's perturbation theory with r²SCAN. That functional gives this crystal next to no gap, so the permittivity is a rough one, from a coarse k-mesh that avoids the points of high symmetry. Of two sites it is on the one that is lowest at a charge of +2, by 0.08 eV in PBEsol. Its other charges were started only there, and on another site its levels may differ.", "VASP then ran HSE06 on one of the defect's structures and on the perfect cell, with the atoms held. Those are the states that were stable in r²SCAN or might become so, and the hybrid hasn't tested any other charge. The valence-band top is the perfect cell's highest level, moved by r²SCAN's step from its k-point to the true top, and the gap of 0.3 eV is HSE06's by our DFT code. Spin–orbit coupling is left out, and may narrow that gap by up to a few tenths of an eV.", "The defect is neutral at every Fermi level, with no level found in the gap. No positive state was found to be stable in the gap. No negative state was found to be stable in the gap.", "Counting from the valence-band top, the study from r²SCAN+rVV10's energies, in the same gap, has no level in the gap.", "At a charge of 0, it has 6 Se at 2.69 Å, where Sn had 6 Se at 2.72 Å.", "No run was made at a negative charge, since the search stops where PBEsol shows no level of the defect's own for more electrons, so such a state isn't ruled out.", "In r²SCAN+rVV10 the crystal's bands meet or nearly do, so its step to the valence-band top is rough.", "The remaining notes are on the crystal's structure and ground state.", "The crystal's relaxation began in space group C2/m with 12 atoms in the primitive cell, and ended within 0.03 Å of the higher symmetry of space group R-3m.", "The ground state's bands, in r²SCAN+rVV10, touch or overlap only slightly, and that functional can close a real gap."]}, "run_times": {"this_property": ["Our DFT code, r²SCAN single point, 2 runs (12 atoms): 13 s (3×3×3 k-mesh) and 33 s (5×5×5 k-mesh) on 4 vCPUs (Intel Xeon).", "Our DFT code, r²SCAN single point (12 atoms, 300 k-points): 24 s on 16 vCPUs (Intel Xeon).", "Our DFT code, r²SCAN single point with band energies, 3 runs (12 atoms, 5×5×5 k-mesh): from 11 s (bands at 30 k-points) to 26 s (bands at 240 k-points) on 16 vCPUs (Intel Xeon), summing to 50 s.", "Our DFT code, r²SCAN single point with band energies (12 atoms, 4×4×4 k-mesh, bands at 4 k-points): 20 s on 4 vCPUs (Intel Xeon).", "Our DFT code, HSE06 single point with band energies (12 atoms, 48 k-points, bands at 2 k-points): 3.5 min on 16 vCPUs (Intel Xeon).", "Our DFT code, r²SCAN DFPT permittivity and Born charges with their ground state (12 atoms, 3×3×3 k-mesh): 4.4 min on 16 vCPUs (Intel Xeon).", "Our DFT code, r²SCAN DFPT Γ-point phonons with their ground state (12 atoms, 3×3×3 k-mesh): 14 min on 16 vCPUs (Intel Xeon).", "pydefect, finite-size charge corrections, 6 runs: 2 to 4 s each on 4 vCPUs, summing to 15 s.", "Its runs, timed or not, include those on the perfect crystal, and the semilocal search for the defect's structures."]}}